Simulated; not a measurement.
{"material": "amorphous SiO₂/largely crystalline HfO₂ with an oxide layer of 75% Sr and 25% Lu", "family": "dipole layers between amorphous silica and largely crystalline hafnia", "design": {"dopant": "Sr", "codopant": "Lu", "share": 25}, "added_cations_1e14_per_cm2": {"Lu": 1.81, "Sr": 5.44}, "method": "Learned potentials made this structure. NEP89 quenched the two films, and PET-MAD relaxed them, and then, with every mass set to 25 u, melted the middle of the stack at 5000 K, held it at 3200 K for 4.5 ps, cooled it to 1400 K in 9 ps and then to 100 K, and relaxed it. r²SCAN at 500 eV (PAW, Γ point, dipole correction) then relaxed it for up to 12 steps, towards 0.12 eV/Å. Atoms tagged 0 stayed where the potentials put them, and those tagged 2 moved as one body. The undoped stacks' and crystalline oxides' values were calculated beforehand in the DFT code, with the same PAW files. A threshold shift is the vacuum step of a blank, which is the same stack with a layer of HfO₂, less this stack's.", "check_against_measurements": "This method missed its check: for six elements, differences between mean shifts were 0.32 V off, where 0.25 was allowed and predicting no change gives 0.44. That supports a large change's direction, and not its size. The other quantities are unchecked. No measured shift was compared for Lu. Measured with Sr alone, in other stacks: the most negative of five caps of unknown dose (Kirsch et al., Applied Physics Letters, 2008), whose shifts were 0.25 to 0.6 V in size (Sivasubramani et al., VLSI Symposium 2007).", "limits": "There is no silicon channel, gate metal or fixed charge, and the layer was put at the interface by hand. The potentials have no explicit long-range electrostatics. PET-MAD's energies favour large dipoles more than r²SCAN's do, so it probably exaggerates differences between layers. The slab's free faces can set its gap. The melt's height is fixed by an assumed volume for each oxide, which the added thickness mostly repeats.", "note": "This is one small glass. Its step scatters from glass to glass by 0.6 to 1.2 V, depending on the layer, so only the mean of many is a prediction. A state's shares are as the DFT code divides it among the atoms, and another division would give other shares.", "zero_of_the_shifts": "The blank only adds HfO₂ to HfO₂, which should shift nothing, yet its vacuum step lies 0.26 ± 0.05 V from that of the stack with no layer, for an unknown cause. So the zero of these shifts is unsure by about that much, and those from the blank were mostly more negative than the measured ones.", "threshold_shift_of_all_cells_V": {"mean": -1.041, "standard_error": 0.085, "cells": 128, "mean_from_the_stack_with_no_layer": -0.776}, "r2SCAN": {"vacuum_step_hafnia_less_silica_eV": -0.099, "slab_gap_eV": 3.638, "highest_filled_state_shares": {"Si": 0.01, "O": 0.94, "Hf": 0.03, "Sr": 0.02, "Lu": 0.0}, "lowest_empty_state_shares": {"Si": 0.12, "O": 0.59, "Hf": 0.0, "Sr": 0.27, "Lu": 0.01}, "threshold_shift_V": -1.149, "largest_force_left_eV_per_angstrom": 0.105, "dopants": {"Lu": {"effective_coordination_number": 5.2, "oxygen_bond_angstrom": 2.202, "share_of_its_oxygens_on_Si": 0.58, "share_of_its_oxygens_on_Hf": 0.5}, "Sr": {"effective_coordination_number": 4.7, "oxygen_bond_angstrom": 2.522, "share_of_its_oxygens_on_Si": 0.83, "share_of_its_oxygens_on_Hf": 0.3}}, "Si_O_Si_bridges": 35, "oxygens_on_one_Si": 26, "O_O_bonds": 0}, "structure_from_the_learned_potentials": {"cell_angstrom": [10.5, 10.5, 29.0], "elements": "Si O O O O O O Si O Si O O Si O Si Si O O O O O O O Si O Si Si Si O Si O O Si O Si O O O Si Si O O O O O O Si Si O O O O O O Si Si O O O O O Si Si O O O O Si O Si O Si Hf O O Hf O O Hf Hf Hf O O Hf O O Hf O O O O O O Hf Hf O O Hf O O O O O O O O Hf O O Hf O O Hf Hf O O Hf O O O O O O Hf O Hf O O O Hf O O O Hf Hf Hf Hf O O O O O Hf Hf O Sr O Sr Lu O O Sr O O Sr O Lu O Sr O Sr", "tags": "11101010101011101001100101010110001111101001011000011100110100110100000121111222111222112121221211121112111222122122121122212111121221212121222211111111111111111", "positions_angstrom": [[6.544, 10.476, 16.323], [0.912, 2.594, 9.476], [6.528, 2.2, 13.675], [4.388, 4.452, 6.178], [0.044, 9.117, 15.55], [7.135, 4.186, 6.111], [4.955, 3.209, 11.365], [8.097, 5.47, 6.486], [2.676, 2.643, 14.136], [2.338, 1.19, 5.922], [6.239, 1.471, 9.893], [5.652, 2.505, 7.555], [5.675, 7.489, 9.798], [7.713, 0.968, 15.799], [8.502, 7.638, 18.542], [0.326, 8.301, 8.547], [0.564, 9.542, 11.663], [5.387, 7.601, 8.156], [7.51, 8.94, 7.089], [5.35, 8.787, 12.884], [3.086, 7.152, 13.478], [2.685, 3.723, 7.89], [7.8, 0.941, 7.68], [1.699, 6.513, 12.984], [9.202, 10.196, 5.534], [2.872, 4.204, 14.342], [0.176, 9.542, 5.865], [1.437, 9.453, 16.226], [9.549, 5.746, 5.785], [7.331, 5.223, 9.251], [3.15, 9.094, 11.406], [5.148, 8.707, 5.894], [6.307, 1.23, 8.327], [0.181, 9.492, 7.479], [4.757, 1.835, 10.63], [4.86, 0.767, 19.239], [9.614, 8.397, 9.529], [7.121, 6.712, 9.826], [7.738, 2.28, 14.761], [5.132, 10.328, 6.15], [6.973, 9.985, 17.839], [1.743, 5.409, 5.95], [5.978, 4.854, 8.392], [4.418, 4.808, 14.283], [0.517, 6.892, 7.757], [7.991, 4.242, 10.344], [6.466, 7.812, 16.303], [0.481, 6.482, 6.183], [0.49, 7.967, 5.397], [2.345, 2.781, 5.465], [3.814, 0.568, 5.605], [5.661, 9.069, 10.252], [1.694, 8.653, 9.362], [4.799, 6.792, 10.976], [2.765, 4.144, 6.32], [6.256, 7.944, 6.825], [0.326, 6.932, 13.691], [7.354, 3.587, 15.707], [8.501, 5.274, 8.062], [1.93, 4.901, 13.141], [6.557, 0.323, 5.487], [7.849, 10.387, 6.418], [4.721, 9.417, 11.54], [4.655, 0.569, 11.662], [1.267, 0.123, 5.293], [3.521, 1.826, 9.564], [5.297, 0.058, 7.776], [2.272, 2.344, 8.635], [1.971, 1.234, 7.506], [5.749, 4.013, 7.001], [7.004, 6.656, 6.206], [1.682, 8.577, 11.012], [10.051, 2.297, 23.272], [4.463, 5.725, 17.598], [4.698, 7.293, 19.796], [0.66, 5.625, 19.647], [10.013, 0.606, 19.997], [3.653, 4.045, 23.699], [2.21, 7.544, 22.177], [4.801, 5.794, 23.265], [3.104, 4.104, 17.824], [2.366, 0.132, 15.626], [2.255, 4.563, 15.835], [10.049, 5.796, 23.281], [6.051, 5.795, 21.68], [6.093, 0.544, 23.646], [0.704, 2.272, 19.498], [9.553, 6.411, 18.664], [8.901, 7.547, 23.707], [6.748, 9.141, 15.386], [8.904, 0.553, 23.707], [1.957, 4.015, 20.005], [8.902, 4.045, 23.702], [4.799, 9.291, 23.271], [5.05, 6.741, 13.097], [0.8, 9.289, 21.695], [7.351, 2.254, 18.21], [8.623, 3.917, 17.917], [9.377, 9.008, 18.756], [0.844, 4.048, 23.645], [4.637, 3.898, 19.397], [2.016, 0.621, 20.06], [9.863, 4.361, 16.564], [3.328, 9.293, 21.883], [9.839, 2.002, 17.884], [1.914, 5.806, 18.105], [5.705, 4.681, 16.041], [8.58, 2.297, 21.883], [0.844, 0.546, 23.645], [7.466, 7.546, 22.174], [7.178, 4.118, 20.105], [3.652, 7.544, 23.698], [10.051, 9.295, 23.282], [5.821, 5.589, 19.428], [8.579, 9.298, 21.896], [3.325, 5.794, 21.882], [0.824, 9.523, 19.605], [0.807, 2.295, 21.69], [2.271, 8.073, 16.57], [5.353, 8.138, 17.447], [0.799, 5.799, 21.694], [3.331, 2.293, 21.889], [6.093, 4.051, 23.646], [5.975, 2.351, 19.637], [3.653, 0.542, 23.702], [3.351, 7.383, 18.153], [5.049, 0.49, 16.329], [6.618, 5.604, 12.84], [7.301, 7.561, 19.684], [7.467, 0.547, 22.179], [1.658, 7.6, 19.901], [8.578, 5.797, 21.892], [6.092, 7.541, 23.641], [5.545, 9.266, 19.375], [7.464, 4.047, 22.174], [8.567, 0.588, 18.599], [4.799, 2.294, 23.278], [6.916, 5.153, 17.745], [6.053, 2.301, 21.695], [9.949, 3.968, 19.532], [0.843, 7.546, 23.655], [6.054, 9.29, 21.688], [2.215, 4.044, 22.173], [2.216, 0.543, 22.174], [1.474, 6.949, 11.364], [0.402, 6.391, 16.061], [5.95, 6.682, 15.276], [4.224, 0.951, 14.12], [3.321, 0.627, 17.682], [4.527, 3.242, 16.713], [3.574, 9.284, 18.777], [10.094, 0.372, 9.851], [7.927, 7.525, 17.014], [2.045, 2.377, 17.912], [0.582, 2.4, 15.587], [7.244, 0.53, 20.135], [6.788, 3.732, 12.174], [1.195, 10.104, 17.736], [9.528, 8.897, 13.532], [9.164, 2.312, 14.055], [0.026, 4.961, 9.883]]}, "structure_after_r2SCAN": {"cell_angstrom": [10.5, 10.5, 29.0], "elements": "Si O O O O O O Si O Si O O Si O Si Si O O O O O O O Si O Si Si Si O Si O O Si O Si O O O Si Si O O O O O O Si Si O O O O O O Si Si O O O O O Si Si O O O O Si O Si O Si Hf O O Hf O O Hf Hf Hf O O Hf O O Hf O O O O O O Hf Hf O O Hf O O O O O O O O Hf O O Hf O O Hf Hf O O Hf O O O O O O Hf O Hf O O O Hf O O O Hf Hf Hf Hf O O O O O Hf Hf O Sr O Sr Lu O O Sr O O Sr O Lu O Sr O Sr", "tags": "11101010101011101001100101010110001111101001011000011100110100110100000121111222111222112121221211121112111222122122121122212111121221212121222211111111111111111", "positions_angstrom": [[5.895, 10.86, 16.159], [0.943, 2.592, 9.516], [5.825, 2.35, 13.722], [4.388, 4.452, 6.178], [-0.525, 9.584, 15.114], [7.135, 4.186, 6.111], [4.946, 3.289, 11.252], [8.097, 5.47, 6.486], [2.007, 2.909, 13.946], [2.338, 1.19, 5.922], [6.268, 1.485, 9.884], [5.652, 2.505, 7.555], [5.634, 7.485, 9.786], [7.199, 1.3, 15.782], [7.811, 8.134, 18.353], [0.326, 8.301, 8.547], [0.597, 9.856, 11.477], [5.387, 7.601, 8.156], [7.51, 8.94, 7.089], [5.276, 8.733, 12.791], [2.781, 7.338, 13.441], [2.685, 3.723, 7.89], [7.8, 0.941, 7.68], [1.41, 6.787, 12.865], [9.202, 10.196, 5.534], [2.298, 4.448, 14.178], [0.176, 9.542, 5.865], [0.774, 9.917, 15.98], [9.549, 5.746, 5.785], [7.351, 5.221, 9.259], [3.148, 9.229, 11.321], [5.148, 8.707, 5.894], [6.307, 1.23, 8.327], [0.181, 9.492, 7.479], [4.781, 1.884, 10.589], [4.158, 1.27, 19.072], [9.626, 8.481, 9.54], [7.072, 6.695, 9.871], [7.015, 2.609, 14.764], [5.132, 10.328, 6.15], [6.238, 10.411, 17.704], [1.743, 5.409, 5.95], [5.978, 4.854, 8.392], [3.878, 4.954, 14.174], [0.517, 6.892, 7.757], [7.989, 4.27, 10.4], [5.799, 8.182, 16.111], [0.481, 6.482, 6.183], [0.49, 7.967, 5.397], [2.345, 2.781, 5.465], [3.814, 0.568, 5.605], [5.705, 9.073, 10.239], [1.722, 8.758, 9.254], [4.626, 6.82, 10.859], [2.765, 4.144, 6.32], [6.256, 7.944, 6.825], [-0.004, 7.17, 13.496], [6.645, 3.898, 15.701], [8.501, 5.274, 8.062], [1.519, 5.139, 12.814], [6.557, 0.323, 5.487], [7.849, 10.387, 6.418], [4.73, 9.479, 11.485], [4.702, 0.622, 11.63], [1.267, 0.123, 5.293], [3.532, 1.808, 9.535], [5.297, 0.058, 7.776], [2.272, 2.344, 8.635], [1.971, 1.234, 7.506], [5.749, 4.013, 7.001], [7.004, 6.656, 6.206], [1.67, 8.804, 10.888], [9.383, 2.826, 23.05], [3.746, 6.144, 17.414], [3.971, 7.817, 19.606], [-0.032, 6.153, 19.441], [9.327, 1.095, 19.765], [2.985, 4.575, 23.477], [1.543, 8.073, 21.955], [4.134, 6.323, 23.043], [2.416, 4.576, 17.853], [1.798, 0.534, 15.436], [1.6, 4.934, 15.572], [9.381, 6.325, 23.059], [5.383, 6.324, 21.458], [5.425, 1.073, 23.424], [-0.012, 2.759, 19.299], [8.843, 6.896, 18.504], [8.234, 8.076, 23.486], [6.016, 9.537, 15.224], [8.237, 1.082, 23.485], [1.302, 4.53, 19.782], [8.234, 4.574, 23.48], [4.132, 9.82, 23.049], [4.75, 6.777, 12.999], [0.133, 9.818, 21.474], [6.658, 2.748, 18.043], [7.927, 4.411, 17.786], [8.684, 9.494, 18.555], [0.176, 4.577, 23.423], [3.946, 4.47, 19.357], [1.335, 1.126, 19.824], [9.148, 4.862, 16.401], [2.661, 9.822, 21.661], [9.126, 2.527, 17.698], [1.208, 6.273, 17.882], [4.993, 4.988, 15.995], [7.912, 2.826, 21.661], [0.177, 1.075, 23.424], [6.798, 8.075, 21.952], [6.53, 4.643, 19.882], [2.985, 8.073, 23.476], [9.384, 9.824, 23.061], [5.152, 6.132, 19.26], [7.912, 9.827, 21.674], [2.657, 6.324, 21.66], [0.161, 10.039, 19.357], [0.14, 2.824, 21.468], [1.542, 8.514, 16.374], [4.676, 8.495, 17.241], [0.131, 6.328, 21.472], [2.664, 2.822, 21.667], [5.426, 4.58, 23.424], [5.265, 2.859, 19.426], [2.986, 1.071, 23.48], [2.673, 7.869, 17.918], [4.453, 0.989, 16.089], [6.322, 5.642, 12.885], [6.605, 8.056, 19.485], [6.799, 1.076, 21.957], [0.982, 8.114, 19.659], [7.91, 6.326, 21.671], [5.425, 8.07, 23.42], [4.817, 9.763, 19.196], [6.796, 4.576, 21.952], [7.863, 1.072, 18.378], [4.132, 2.823, 23.056], [6.217, 5.636, 17.573], [5.386, 2.83, 21.473], [9.294, 4.477, 19.364], [0.175, 8.076, 23.433], [5.386, 9.819, 21.467], [1.547, 4.573, 21.951], [1.548, 1.072, 21.953], [1.312, 7.221, 11.259], [-0.266, 6.835, 15.871], [5.372, 6.965, 15.136], [3.572, 1.19, 13.854], [2.702, 1.205, 17.404], [3.857, 3.557, 16.84], [2.901, 9.803, 18.449], [10.075, 0.478, 9.564], [7.268, 7.983, 16.824], [1.306, 2.88, 17.702], [-0.119, 2.916, 15.496], [6.571, 1.069, 19.924], [6.752, 3.794, 12.254], [0.427, 10.601, 17.452], [9.296, 9.079, 12.98], [8.312, 2.924, 13.845], [0.232, 4.79, 10.488]]}, "run_times": ["melt and quench of 2 cells with the learned potential PET-MAD, 64 runs (161 atoms): 2,335 to 5,266 s each on 4 vCPUs (AMD EPYC, Intel Xeon).", "r²SCAN relaxation, 128 runs (161 atoms): 110 to 1,275 s each on 16 vCPUs (AMD EPYC, Intel Xeon).", "HSE06 single point, 4 runs (161 atoms): 382 to 676 s each on 16 vCPUs (AMD EPYC)."]}